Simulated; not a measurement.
{"formula": "La2MgNiO6", "space_group": "R-3", "property": "doping limits", "method": {"name": "r²SCAN supercells of the charged native defects, at one k-point, corrected for their size, and set against HSE06's band edges", "program": "VASP 6.6.1, with our DFT code for the band edges and the permittivity, and pydefect 0.10.1 for the correction", "known_error": "Where two crystals' limits differed by 0.75 eV or more, the one with the lower value had reached the higher measured carrier density in 26 of 26 p-type pairs, mostly against three oxides, and 36 of 47 n-type ones, and in wide gaps the limits can be too hopeful by 0.7 eV or more."}, "notes": ["A limit is the Fermi level at which the first of these native defects costs nothing, and says nothing of whether a dopant dissolves or is shallow.", "The remaining notes are on the crystal's structure and ground state.", "The gap in r²SCAN is typically 20 to 30% too narrow, by our tests."], "caution": "Some of these results are doubtful; see the notes after them.", "structure": {"cell": {"a": 5.474, "c": 13.174}, "sites": [["La", "6c", 0, 0, 0.2508], ["Mg", "3a", 0, 0, 0], ["Ni", "3b", 0, 0, 0.5], ["O", "18f", 0.0152, 0.4572, 0.2475]], "relaxed_in": "r²SCAN", "starting_structure": "a calculated one from the Materials Project"}, "values": {"host_band_gap_eV": 2.67, "p_type_limit_above_valence_band_eV": 0.92, "n_type_limit_below_conduction_band_eV": 0.23, "growth_for_these_limits": "the best for each doping", "are_only_lower_bounds": true}, "ground_state": {"method": "r²SCAN", "program": "our DFT code", "energy_above_hull_meV_per_atom": 0, "magnetic_order": "none"}, "notes_on_the_results": {"notes": ["The limits are from vacancies of La, Mg, Ni and O; interstitial La, Mg, Ni and O; the antisites O on La, O on Mg, O on Ni, La on O, La on Mg, Mg on O, Ni on O, Ni on La, Ni on Mg, La on Ni, Mg on La and Mg on Ni. Net charges are in brackets, with any spin. With its electrons paired, each is taken at its usual charges, or, if it has none, at growing charges of both signs, up to one that is too great for it, and beyond 4 only as far as its ions' full charges lead. Unpaired electrons are tried where one of those states has a level for them. A listed state needn't be the defect's stable one anywhere in the gap, and at a high charge may include carriers that the host traps beside it. High spins are tried on an added Ni atom, but seldom on those around a defect. The supercell has 80 atoms, and its images lie 10.8 Å apart. There, at one mean-value k-point, away from Γ, VASP relaxed 127 defect structures with PBEsol, and then, with r²SCAN, each defect's best at each charge that it held. A relaxation stops, often at its first step in the second functional, once it is predicted to gain under 4 meV more in the first or 8 meV in the second, and that gain is counted. One that runs out of steps may have up to 50 meV left. The size correction (after Kumagai and Oba) uses a static permittivity of 22 to 27 by axis.", "Aligned by the mean electrostatic potential, HSE06's valence-band top lies 0.65 eV below r²SCAN's, and its conduction-band bottom 0.47 eV above r²SCAN's, whose gap is 1.55 eV with the supercell's settings. In compounds of Ni, HSE06's gap may err either way, and the limits with it, which we haven't checked. The chemical potentials are bounded by the crystal's competing phases, calculated in our DFT code with r²SCAN at 0 K, and by O₂ at 1000 K and 1 bar, with free energies from CODATA and the NIST-JANAF tables. Any lower form of its own formula is ignored.", "p-type limit: 0.92 eV, counted from the valence-band top into the gap. With the Fermi level there, Ni on Mg (2+) costs nothing. This is in the growth that favours p-type doping most, with chemical potentials, counted from the elements at 0 K, of −7.56 eV for La, −4.85 eV for Mg, −1.70 eV for Ni and −1.10 eV for O, in equilibrium with O₂ gas at 1000 K and 1 bar, solid MgO from the Materials Project and solid La₂O₃ from the Materials Project.", "In that growth, with the Fermi level at the valence-band top, the formation energies, in the order in which the donors would pin it, are −1.83 eV for Ni on Mg (2+), −0.76 eV for Ni on Mg (+, spin 1/2), −1.41 eV for the O vacancy (2+), −0.37 eV for the O vacancy (+, spin 1/2), −0.24 eV for Ni on O (4+), −0.11 eV for interstitial Ni (3+, spin 1/2), 0.27 eV for interstitial Ni (2+), 0.73 eV for Ni on O (5+, spin 3/2), 0.72 eV for interstitial Ni (4+), 0.69 eV for Ni on O (3+, spin 1/2), 2.02 eV for Mg on O (4+), 3.49 eV for La on O (5+, spin 1), 2.65 eV for Mg on O (3+, spin 1/2), 4.13 eV for La on O (4+, spin 1/2), 2.25 eV for Ni on O (2+, spin 1), 2.32 eV for interstitial Mg (2+), 1.59 eV for La on Mg (+), 5.26 eV for interstitial La (3+), 4.25 eV for Mg on O (2+), 2.92 eV for Ni on La (+), 3.93 eV for Ni on O (+, spin 3/2), 7.42 eV for O on La (+, spin 1) and 7.44 eV for O on Ni (+, spin 1/2). Where a defect costs more at a greater charge, by these energies it never takes that charge with the Fermi level in the gap. For La on O (3+) there is only a rough estimate from PBEsol, by which it would pin the Fermi level later. Ni on Mg (2+) has 6 O at 1.91 Å, where Mg had 6 O at 2.02 Å.", "n-type limit: 0.23 eV, counted from the conduction-band bottom into the gap. With the Fermi level there, Mg on Ni (2−) costs nothing. By HSE06's edges that is too near the edge to tell whether n-type doping is hindered. This is in the growth that favours n-type doping most, with chemical potentials, counted from the elements at 0 K, of −7.22 eV for La, −4.62 eV for Mg, −1.25 eV for Ni and −1.33 eV for O, in equilibrium with solid MgO from the Materials Project, solid LaNiO₃ from the Materials Project and solid La₂O₃ from the Materials Project.", "In that growth, with the Fermi level at the conduction-band bottom, the formation energies, in the order in which the acceptors would pin it, are −0.46 eV for Mg on Ni (2−), −0.24 eV for the Mg vacancy (2−), 1.39 eV for the La vacancy (3−), 2.13 eV for the Ni vacancy (4−), 3.25 eV for the Ni vacancy (3−, spin 1/2), 4.48 eV for O on Mg (4−), 1.18 eV for Mg on Ni (−, spin 1/2), 5.77 eV for O on Ni (4−), 2.90 eV for O on Mg (2−), 4.41 eV for O on La (3−), 4.48 eV for O on Mg (3−, spin 1/2), 3.04 eV for the La vacancy (2−, spin 1/2), 1.56 eV for Mg on La (−), 6.13 eV for O on Ni (3−, spin 1/2), 4.65 eV for O on La (2−, spin 1/2), 6.74 eV for O on Ni (2−), 4.16 eV for O on Mg (−, spin 1/2), 4.65 eV for La on Ni (−), 6.16 eV for O on La (−) and 7.50 eV for O on Ni (−, spin 1/2). Where a defect costs more at a greater charge, by these energies it never takes that charge with the Fermi level in the gap. Mg on Ni (2−) has 6 O at 2.00 Å, where Ni had 6 O at 1.87 Å.", "O on La (3+), O on La (2+), O on Mg (2+), O on Mg (+), O on Ni (2+), La on O (6+), Ni on O (6+) and Ni on La (2+) are left out, since each doesn't hold that charge here, and takes electrons from the valence band or from distant atoms. La on O (+), interstitial O (2−), interstitial O (−), O on La (5−), O on La (4−), O on Ni (6−), O on Ni (5−), Mg on O (2−), Mg on O (−), Ni on O (2−) and Ni on O (−) are left out, since each doesn't hold that charge here, and gives electrons to the conduction band or to distant atoms. La on O (−) and La on O (3−) are left out, since each gave no energy, so a limit may in truth lie deeper in the gap. Whether a defect holds a charge was tested only in PBEsol or r²SCAN, so a state that is left out might be held with the Fermi level between r²SCAN's band edge and HSE06's. The n-type limit lies beyond r²SCAN's own band edge, so such a state could pin the Fermi level sooner. A hole or an electron in a wide orbital that is made of a band's own states is taken to move with that band's edge from r²SCAN to HSE06. The formation energies above include that change, which is 0.65 eV for O on La (+, spin 1) and 0.65 eV for Ni on O (5+, spin 3/2).", "A self-trapped electron in the perfect crystal, which isn't counted here, costs nothing with the Fermi level 0.24 eV below the conduction-band bottom, so by this method it pins the Fermi level there first."]}, "run_times": {"this_property": ["Our DFT code, r²SCAN single point (10 atoms, 98 k-points): 15 s on 4 vCPUs (Intel Xeon).", "Our DFT code, HSE06 single point with band energies (10 atoms, 98 k-points, bands at 1 k-point): 42 s on 16 vCPUs (Intel Xeon).", "Our DFT code, r²SCAN single point with band energies (10 atoms, 162 k-points, bands at 4 k-points): 8 s on 4 vCPUs (Intel Xeon).", "Our DFT code, r²SCAN DFPT Γ-point phonons, permittivity and Born charges with their ground state (10 atoms, 5×5×5 k-mesh, further k-points of its own for the field's response): 14 s on 16 vCPUs (AMD EPYC).", "pydefect, finite-size charge corrections, 179 runs: 1 to 5 s each on 4 vCPUs, summing to 7.3 min.", "Its runs, timed or not, include those on the perfect crystal, and any on an element, but not those behind its hull of competing phases."]}}